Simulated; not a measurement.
{"formula": "Ra2NpCmO6", "space_group": "C2/m", "property": "band gap", "method": {"name": "HSE06, without phonons or spin–orbit coupling", "program": "dft", "known_error": "We have no test on such magnets, and in our tests on four magnetic dioxides of actinides HSE06 missed the measured gap by 0.3 eV on average."}, "notes": ["Whether the gap is direct is judged in the zone of the magnetic cell, which is twice as large as the crystal's primitive cell and folds its bands.", "Spin–orbit coupling, which is left out, splits a partly filled f shell, and may change this gap markedly.", "The remaining notes are on the crystal's structure and ground state.", "Nearly all the compounds of Cm and Ra from which the hull is built are copies of like elements' compounds, so a missing competing phase is likelier than usual.", "A partly filled 5f shell has several states in r²SCAN, and a calculation can end in one that is up to 0.1 eV per atom above the lowest, with another gap and another ranking of the magnetic orders. An order of the 5f electrons can distort a crystal far more here than it really does: in our tests it strained a cubic one by 3.5%.", "The ground state's moments on neptunium are the spins alone, without the orbital moments that spin–orbit coupling brings. The real moments on neptunium, and their order, may be quite different, or they may vanish.", "r²SCAN puts the filled 5f levels of neptunium too high and the empty ones too low, so the real gap may be much wider than r²SCAN's, as it was by 1.5 to 2 eV in our tests of three dioxides.", "r²SCAN can choose the wrong magnetic order, or give one to a crystal that really has none."], "caution": "The crystal's structure or ground state is in some doubt; see the notes after the results.", "structure": {"cell": {"a": 10.867, "b": 6.249, "c": 6.321, "beta": 125.18}, "sites": [["Ra", "4i", 0.2503, 0, 0.7521], ["Np", "2a", 0, 0, 0], ["Cm", "2d", 0, 0.5, 0.5], ["O", "4i", 0.2406, 0, 0.2995], ["O", "8j", 0.0297, 0.2396, 0.79]], "relaxed_in": "r²SCAN", "starting_structure": "a guess, made by putting other elements into another crystal's structure, with its cell estimated from like compounds, by learned potentials and a fit to DFT's volumes"}, "values": {"band_gap_eV": 3.05, "gap_type": "indirect", "least_direct_gap_eV": 3.15, "band_gap_with_spin_orbit_eV": null}, "ground_state": {"method": "r²SCAN", "program": "dft", "energy_above_hull_meV_per_atom": 0, "band_gap_eV": 1.03, "band_gap_with_spin_orbit_eV": 0.79, "magnetic_order": "antiferromagnetic", "kind_of_order_is_decided_in_this_method": false}, "notes_on_the_results": {"notes": ["HSE06 with spin–orbit coupling isn't set up here for magnets. The change that the coupling makes in r²SCAN would leave a gap of 2.82 eV, but what it does to this partly filled shell there needn't hold in HSE06.", "The remaining notes are on the crystal's structure and ground state.", "The crystal's relaxation began in space group Fm-3m with 10 atoms in the primitive cell, and didn't keep that symmetry.", "The magnetic order is undecided, since the states that were compared may fill their orbitals differently.", "Against the structure on which the magnetic orders were first compared, the lowest one's relaxation strains the crystal by up to 2.0% and shifts atoms by up to 0.37 Å.", "A run with spin–orbit coupling can settle in several states, so it was started both afresh and from the saved density of a run without the coupling. The start from the density gives the values with the coupling, since it ended 11 meV per Np atom below the fresh start, which had a gap of 0.66 eV. These starts can't rule out a still lower state. Each run that read the density was on the DFT code, and its time includes a repeat of the run that saved it."]}, "run_times": {"this_property": ["HSE06 single point with band energies, 2 runs (20 atoms, 12 k-points, bands at 8 k-points, spin-polarised): 10 to 15 min each on 32 vCPUs (Intel Xeon).", "PBEsol+U single point, 2 runs (20 atoms, 8 k-points, spin-polarised): 45 to 55 s each on 4 vCPUs (Intel Xeon).", "PBEsol+U search for the lowest filling of the orbitals (20 atoms, 8 k-points, spin-polarised, light settings): 9.5 min on 4 vCPUs (Intel Xeon).", "Together these used 14 vCPU-hours."]}}